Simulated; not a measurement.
{"fragment": "Ti(CH3)Cl2", "formula": "TiCH3Cl2", "face": "C54-TiSi₂(111)", "about": "Part of a network of reactions for the thermal atomic layer deposition of TiSi2 on itself. The slab was cut from the crystal at rev-vdW-DF2's lattice (a = 4.805, b = 8.267, c = 8.541 Å), and is 6.9 Å thick, with its lowest 42% of atoms held and Si outermost. In rev-vdW-DF2 it had the lowest surface energy of 26 endings of 9 low-index faces that aren't polar, each in its smallest cell, at chemical potentials midway between those of the film's equilibria with its two neighbouring solids. In rev-vdW-DF2's tests of this slab with Cl, CO and an adatom, a finer k-mesh than the energies' moved an energy of adsorption by up to 0.01 eV (1.1%), a wider cell (where the site was the same) by 0.006 eV (0.5%), and more held layers by 0.04 eV (3.5%), where the percentages are of those energies' mean size. The film is taken to be this form of the crystal, though it may grow in another, or be amorphous.", "method": "Plane-wave PAW DFT. rev-vdW-DF2 made the structures and vibrations, from starts that learned potentials proposed, and r²SCAN+rVV10, optB88-vdW and RPBE are single points on those structures. optB88-vdW is close kin to rev-vdW-DF2, so their agreement shows little, and RPBE has no dispersion, so it binds large fragments too weakly. A star marks what is adsorbed. Each fragment is alone in its cell on a clean face, where a film that grows is crowded and rough. Energies are electronic, with no zero-point energy unless they say so. The slab is Ti24Si48, with its lowest 30 atoms held, in a cell of 1.36 nm² by 22.5 Å, with a dipole correction. Its k-mesh is 2×2 shifted for structures and 3×3 for energies, which are extrapolated from a Gaussian smearing of 0.2 eV. Each energy had a search for lower electronic states. rev-vdW-DF2's also tested for a magnet, and the other methods have spin only where it found one. Free molecules and solids were relaxed in rev-vdW-DF2 too, in cells and meshes of their own, and each method has one cutoff for them and the slab. Atoms count as bonded within 1.22 times the sum of their covalent radii plus 0.1 Å, and hollows of different stacking aren't told apart. Wavenumbers are with the slab held still, so by the reduced mass the stretch of a bond to one of its atoms is too low, by up to about half where that atom is much the lighter.", "search": "The learned potential PET-MAD relaxed 112 starts, which were made by docking it at random sites. It then tried 64 changes to the lowest. Another learned potential relaxed 144 more starts. DFT relaxed 5 of the proposed structures.", "known_errors": ["Against 9 binding energies of H, O and small molecules on Ru, Rh and Ir, derived from measurements, the mean absolute error was 0.33 eV (29% of the mean size) in rev-vdW-DF2, 0.49 (43%) in r²SCAN+rVV10, 0.33 (29%) in optB88-vdW and 0.29 (25%) in RPBE. In rev-vdW-DF2, all of them were too strong. RPBE's error is mostly that of NH₃ and two alkanes, which it binds too weakly or not at all. In rev-vdW-DF2, 7 differences between them of over 0.2 eV (0.61 on average) were 25% off, and 100% had the right sign. So rev-vdW-DF2 missed our pass mark (0.2 eV and 25%, with differences under 50% off and 85% right in sign). Trends between faces are barely tested. No measured case had a halogen, a precursor or a large ligand, or was on Mo or a compound.", "In all 26 whole reactions that were checked against tabulated enthalpies (of metal halides, carbonyls and RuO₄), all four methods put the way from the gaseous precursor to the film too far uphill, by a mean 1.6 to 1.9 eV a molecule (47% to 57% of the mean size). Their spread doesn't show this error, and how it's shared among the steps is unknown.", "A random 75 early fragments were searched again, about three times as hard and from another seed. In rev-vdW-DF2 that found a state over 0.1 eV lower (3% of a mean formation energy) in 6 of them, by at most 0.8 eV. The larger ones among them had had about 50 to 65 starts on PET-MAD, where later ones have 112."], "first_starts_that_became_something_else_on_PET-MAD": {"TiCl2* + CH3*": 10}, "formation_energy_eV": {"reaction": "Ti(solid) + CH4(g) + 2 HCl(g) → Ti(CH3)Cl2* + 1.5 H2(g)", "rev-vdW-DF2": -2.79, "r²SCAN+rVV10": -2.91, "optB88-vdW": -2.9, "RPBE": -1.55, "range": "1.36 eV, 54% of their mean size (0.12 eV without RPBE)", "signs": "agree"}, "in_rev-vdW-DF2": {"bonded": "Ti to 4 Si and 2 Ti; C to 1 Si; Cl to 1 Ti", "bonds_to_the_slab_Å": {"Ti1–Si(s)": [2.63, 2.68, 2.89, 2.91], "Ti1–Ti(s)": [2.84, 3.12], "C2–Si(s)": [2.01], "Cl6–Ti(s)": [2.7]}, "own_bonds_Å": {"Ti1–C2": 2.54, "Ti1–H3": 2.15, "C2–H3": 1.12, "C2–H4": 1.1, "C2–H5": 1.11, "Ti1–Cl6": 2.43, "Ti1–Cl7": 2.26}, "bader_charge_e": -0.44, "bader_charges_e": {"Ti1": 1.41, "C2": -0.67, "H3": -0.01, "H4": 0.06, "H5": -0.01, "Cl6": -0.63, "Cl7": -0.59}, "work_function_eV": {"clean": 4.68, "with_it": 4.9}, "d_band_centre_of_the_bonded_atoms_when_clean_eV": 1.08, "largest_move_of_a_slab_atom_Å": 0.22, "poses_and_their_eV_above_it_on_the_structures_mesh": [["Ti to 4 Si and 2 Ti; C to 1 Si; Cl to 1 Ti", 0.0], ["Ti to 2 Si and 1 Ti; C to 1 Si", 0.0], ["Ti to 4 Si and 2 Ti; C to 1 Si; Cl to 1 Ti; Cl to 1 Si", 0.08]], "structure_Å": "Ti1 0.00 0.00 0.95; C2 0.69 2.40 1.41; H3 0.19 1.75 2.17; H4 1.63 2.74 1.88; H5 0.01 3.29 1.38; Cl6 2.24 -0.36 1.81; Cl7 -1.28 -0.57 2.72; Ti(s) -0.46 0.33 -1.83; Ti(s) 2.49 -0.41 -0.88; Si(s) 1.32 1.88 -0.42; Si(s) -1.43 -1.90 -0.68; Si(s) -2.21 1.65 0.02; Si(s) 0.89 -2.27 -0.03"}, "run_times": ["a search for a fragment's poses with the learned potential PET-MAD (79 atoms): 556 s on 16 vCPUs (AMD EPYC).", "relaxations with a learned potential, and not DFT (79 atoms): 39 s on one shared H100.", "rev-vdW-DF2 relaxation of a slab, 6 runs (72 to 79 atoms): 25 to 551 s each on 16 vCPUs (AMD EPYC).", "rev-vdW-DF2 single point on a slab, with a search for lower electronic states, 4 runs (72 to 79 atoms): 15 to 340 s each on 16 vCPUs (AMD EPYC).", "r²SCAN+rVV10 single point on a slab, with a search for lower electronic states, 2 runs (72 to 79 atoms): 68 to 140 s each on 16 vCPUs (AMD EPYC).", "optB88-vdW single point on a slab, with a search for lower electronic states, 2 runs (72 to 79 atoms): 23 to 45 s each on 16 vCPUs (AMD EPYC).", "RPBE single point on a slab, with a search for lower electronic states, 2 runs (72 to 79 atoms): 31 to 45 s each on 16 vCPUs (AMD EPYC).", "rev-vdW-DF2 force constants of an adsorbate by finite differences in the DFT code, 2 runs (79 atoms): 301 to 472 s each on 16 vCPUs (AMD EPYC)."]}